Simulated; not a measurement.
{"formula": "Ba0.25Sr1.75SiO4", "space_group": "Pnma", "property": "random alloy", "of": {"alloy": "(Ba1-xSrx)2SiO4", "x": 0.875}, "method": {"name": "r²SCAN on a special quasirandom cell of 112 atoms, at 0 K and without the entropy of mixing; the gap is HSE06's without spin–orbit coupling, self-consistent on one k-point, plus what a dense mesh adds in the end members, and with degenerate band edges averaged", "program": "The DFT code, and icet 4.0 for the arrangement"}, "notes": ["In our tests two codes' mixing energies differed by up to 1.3 meV per atom, which here would be 0.04 eV in the interaction parameter.", "The cell holds only 4 Ba atoms, so it is a rough stand-in for a random alloy.", "The distances are means over each shared site's 1 or 7 nearest atoms in the structure that is given, and leave out any bond that the cell has formed since.", "Ba is spread evenly over 2 kinds of site, though real atoms may prefer one."], "caution": "Some of these results are doubtful; see the notes after them.", "values": {"band_gap_eV": 6.32, "band_gap_with_spin_orbit_eV": 6.32, "gap_type": "direct", "valence_top_at": "Γ", "conduction_bottom_at": "Γ", "bowing_at_this_x_eV": null, "end_members_gaps_in_this_structure_eV": {"Ba2SiO4": 6.42, "Sr2SiO4": 6.24}, "mixing_energy_meV_per_atom": 1.7, "interaction_parameter_eV_per_shared_site": 0.055, "formation_energy_eV_per_atom": -3.285, "density_g_per_cm3": 4.65, "volume_Å3_per_atom": 14.26, "volume_above_vegards_law_percent": 0.9, "mean_lengths_of_the_given_structures_bonds_Å": {"Ba–O": 2.68, "Sr–O": 2.58}}, "structure": {"cell": {"a": 7.147, "b": 5.692, "c": 9.826}, "sites": [[{"Ba": 0.125, "Sr": 0.875}, "4c", 0.0007, 0.25, 0.1971], [{"Ba": 0.125, "Sr": 0.875}, "4c", 0.3411, 0.25, 0.9221], ["Si", "4c", 0.2784, 0.25, 0.5813], ["O", "4c", 0.183, 0.25, 0.4301], ["O", "4c", 0.5025, 0.25, 0.5712], ["O", "8d", 0.2038, 0.019, 0.6588]], "relaxed_in": "r²SCAN", "starting_structure": "one between the relaxed Ba2SiO4 and Sr2SiO4, both begun in the structure of Ba2SiO4, which is a calculated one from the Materials Project"}, "ground_state": {"method": "r²SCAN", "program": "dft", "energy_above_hull_meV_per_atom": 11}, "notes_on_the_results": {"notes": ["The cell didn't keep the structure that is given, since the atoms of one kind of site moved 0.35 Å together, so its values are those of a distorted form.", "The bowing has no value, since the cell left the end members' symmetry. Taken as they stand, the gaps would give −0.56 eV.", "By a learned potential, Sr2SiO4 would distort in this structure and gain 7 meV per atom. Its energy and volume leave that out, while the alloy's cell was free to distort, so the mixing energy may be too low, and the departure from Vegard's law may be the distortion's.", "Among measured and predicted phases the hull is of Sr2SiO4 (P2_1/c) and BaSrSiO4 (P2_12_12_1), and lies 9 meV per atom below the end members in this structure, from which the mixing energy is taken.", "The structure is the supercell's average, in Ba2SiO4's symmetry, and the atoms lie up to 0.45 Å from its sites. A learned potential took the relaxation's first steps, and DFT finished it.", "The formation energy is relative to fcc Sr (ferromagnetic in r²SCAN, unlike the real metal; the moments lower that metal by about 8 meV per Sr atom), bcc Ba, diamond Si and O₂ molecules."], "on_the_method": {"known_error": "In our tests on 19 crystals other than halides to which it gave over 6 eV, HSE06 missed the measured gap, mostly an edge of absorption, by 0.65 eV on average, and was usually too narrow."}}, "run_times": {"this_property": ["r²SCAN single point (28 atoms, 24 k-points, spin-polarised): 20 s on 4 vCPUs (AMD EPYC).", "r²SCAN single point (28 atoms, 90 k-points): 7 s on 16 vCPUs (AMD EPYC).", "r²SCAN relaxation (28 atoms, 24 k-points, 5 steps): 9 s on 16 vCPUs (Intel Xeon).", "r²SCAN single point with band energies, 2 runs (28 atoms, 24 k-points): 6 s (bands at 14 k-points) and 9 s (bands at 57 k-points) on 16 vCPUs (AMD EPYC).", "The learned potential PET-MAD, first guess at the structure, which DFT may not use (28 atoms): 15 s on 4 vCPUs (AMD EPYC).", "r²SCAN single point, 4 runs (28 atoms): from 13 s (24 k-points, spin-polarised) to 26 s (32 k-points) on 4 vCPUs (AMD EPYC), summing to 76 s.", "r²SCAN single point (28 atoms, 96 k-points): 11 s on 16 vCPUs (AMD EPYC).", "r²SCAN relaxation, 3 runs: from 8 s (28 atoms, 24 k-points, 4 steps) to 77 s (112 atoms, 2×2×2 k-mesh, 5 steps) on 16 vCPUs (AMD EPYC), summing to 96 s.", "r²SCAN single point with band energies, 2 runs: 12 s (28 atoms, 24 k-points, bands at 54 k-points) and 24 s (112 atoms, 1 k-point, bands at 4 k-points) on 16 vCPUs (AMD EPYC).", "r²SCAN single point with band energies, 3 runs (28 atoms): from 8 s (24 k-points, bands at 4 k-points) to 13 s (4 k-points, bands at 3 k-points) on 4 vCPUs (AMD EPYC), summing to 32 s.", "The learned potential PET-MAD, relaxations of the shaken end members, with the choice of their supercell (112 atoms): 3.0 min on 4 vCPUs (AMD EPYC).", "HSE06 single point with band energies, 4 runs (28 atoms, bands at 3 k-points): from 20 s (18 k-points) to 33 s (4 k-points) on 16 vCPUs (AMD EPYC), summing to 1.7 min.", "icet and the learned potential PET-MAD, search for a special quasirandom structure, and its relaxation to start DFT from (112 atoms): 3.8 min on 4 vCPUs (AMD EPYC).", "r²SCAN+SOC single point with band energies, 2 runs (28 atoms, 4 k-points, bands at 3 k-points): 12 to 13 s each on 16 vCPUs (AMD EPYC).", "HSE06 single point with unfolded bands (112 atoms, 1 k-point, bands at 3 k-points): 17 min on 16 vCPUs (AMD EPYC).", "Together these used 6.4 vCPU-hours.", "Its runs, timed or not, include those on its pure end members."]}}